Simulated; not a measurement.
{"formula": "Y2ScTe", "space_group": "Amm2", "property": "orbital make-up of the electronic states", "method": {"name": "r²SCAN+rVV10, with Löwdin's projections of the states", "program": "our DFT code", "known_error": "In our tests on 61 crystals, our DFT code and VASP agreed within 0.05 eV on a centre and 1 point on a share nine times in ten, but another choice of orbitals often changes a share by 10 to 60% of itself, and typically moves a centre by 0.1 eV, or by 0.3 for an early metal's d and 0.7 for a metal's p."}, "notes": ["Our DFT code projects the states on free atoms' orbitals, made orthogonal by Löwdin's method, and our own script averages over energy, so counts and shares are approximate.", "A shell's centre is the mean energy of the middle 80% of its filled states, over all its element's atoms, and its marks are the means around their 10% and 90% points. Its count includes its share of the bonds, so a formally empty shell has one too.", "Energies are from the Fermi level, and states are counted down to −17 eV. A shell may have gaps between its marks, so its centre is a mean and needn't be a level. Weight in a distant band can pull a mark far out, and the centre too.", "Densities of states are of both spins, and are converged to about 5%, except beside narrow peaks and in dips. Those at the Fermi level are averaged over about 0.1 eV, so beside a steep edge they take in its tail.", "The rest of the states lies in shells that aren't named, such as most elements' outer s, or in no orbital, as between the atoms. Most metals' empty p shells aren't projected on, so their neighbours' counts and shares take in part of that weight.", "The d shells of Y and Sc are wide enough to take in part of the neighbours' states, so their weight in the filled states and at the Fermi level can be too high.", "These states are calculated without spin–orbit coupling, which would split Te 5p."], "structure": {"cell": {"a": 4.684, "b": 3.952, "c": 11.82}, "sites": [["Y", "2a", 0, 0, 0], ["Y", "2b", 0.5, 0, 0.306], ["Sc", "2a", 0, 0, 0.7282], ["Te", "2b", 0.5, 0, 0.5808]], "relaxed_in": "r²SCAN+rVV10", "starting_structure": "a calculated one from the Alexandria database"}, "values": {"filled_shells": {"Y 4d": {"electrons_per_atom": 2.3, "centre_eV": -1.48, "lower_mark_eV": -5.6, "upper_mark_eV": -0.3}, "Sc 3d": {"electrons_per_atom": 1.8, "centre_eV": -1.17, "lower_mark_eV": -4.4, "upper_mark_eV": -0.3}, "Te 5s": {"electrons_per_atom": 1.6, "centre_eV": -12.72, "lower_mark_eV": -13.0, "upper_mark_eV": -11.7}, "Te 5p": {"electrons_per_atom": 4.4, "centre_eV": -4.57, "lower_mark_eV": -5.5, "upper_mark_eV": -2.7}}, "states_at_the_fermi_level_per_eV_per_atom": 0.41, "mean_states_per_eV_per_atom_in_ranges_from_the_fermi_level": {"−1.5 to 0 eV": 0.9, "−0.3 to 0 eV": 0.51, "0 to 0.3 eV": 0.57, "0 to 1.5 eV": 1.05}, "shares_at_the_fermi_level_percent": {"Y 4d": 58, "Sc 3d": 31, "Te 5p": 1, "the rest": 9}, "states_at_the_fermi_level_per_eV_per_atom_of_its_element": {"Y 4d": 0.48, "Sc 3d": 0.52, "Te 5s": 0.004, "Te 5p": 0.023}}, "ground_state": {"method": "r²SCAN+rVV10", "program": "our DFT code", "energy_above_hull_meV_per_atom": 87, "magnetic_order": "none"}, "notes_on_the_results": {"notes": ["Within 1.5 eV of the Fermi level the density of states, per eV and atom and averaged over about 0.1 eV, is highest (1.56) at −0.75 eV. It stays above half of that from −0.97 to −0.28 eV. Within 1.5 eV of the Fermi level it is lowest (0.41) at −0.05 eV."]}, "run_times": {"this_property": ["Our DFT code, r²SCAN+rVV10 single point with density of states (4 atoms, 800 k-points, 4,536-point k-mesh for the density of states): 27 s on 16 vCPUs (AMD EPYC)."]}}